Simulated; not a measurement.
{"formula": "Rb4Au6Se3S2", "space_group": "P31m", "property": "orbital make-up of the electronic states", "method": {"name": "r²SCAN+rVV10, with Löwdin's projections of the states", "program": "our DFT code", "known_error": "In our tests on 61 crystals, our DFT code and VASP agreed within 0.05 eV on a centre and 1 point on a share nine times in ten, but another choice of orbitals often changes a share by 10 to 60% of itself, and typically moves a centre by 0.1 eV, or by 0.3 for an early metal's d and 0.7 for a metal's p."}, "notes": ["Our DFT code projects the states on free atoms' orbitals, made orthogonal by Löwdin's method, and our own script averages over energy, so counts and shares are approximate.", "A shell's centre is the mean energy of the middle 80% of its filled states, over all its element's atoms, and its marks are the means around their 10% and 90% points. Its count includes its share of the bonds, so a formally empty shell has one too.", "Energies are from the valence-band top, and states are counted down to −12 eV, or −17 for Rb 4p, Se 4p and S 3p. A shell may have gaps between its marks, so its centre is a mean and needn't be a level. Weight in a distant band can pull a mark far out, and the centre too.", "The shares of the highest filled and the lowest empty state are means over any states that are degenerate with them. Those within 0.3 eV can differ, since a flatter band nearby can outweigh that state.", "These states are calculated without spin–orbit coupling, which would split Au 5d, Rb 4p and Se 4p.", "The remaining notes are on the crystal's structure and ground state.", "The gap in r²SCAN+rVV10 is typically 20 to 30% too narrow, by our tests.", "With spin–orbit coupling a gap in r²SCAN+rVV10 is usually too narrow, so it needn't be nearer the real one than the gap without."], "caution": "Some of these results are doubtful; see the notes after them.", "values": {"filled_shells": {"Rb 4p": {"electrons_per_atom": 6.0, "centre_eV": -10.74, "lower_mark_eV": -10.8, "upper_mark_eV": -10.6}, "Au 5d": {"electrons_per_atom": 9.6, "centre_eV": -3.16, "lower_mark_eV": -4.9, "upper_mark_eV": -1.7}, "Se 4p": {"electrons_per_atom": 4.9, "centre_eV": -1.91, "lower_mark_eV": -4.7, "upper_mark_eV": -0.1}, "S 3p": {"electrons_per_atom": 4.8, "centre_eV": -3.52, "lower_mark_eV": -5.9, "upper_mark_eV": -0.9}}, "shares_within_0.3_eV_of_the_valence_band_top_percent": {"Se 4p": 65, "Au 5d": 22, "S 3p": 6, "the rest": 7}, "shares_within_0.3_eV_of_the_conduction_band_bottom_percent": {"Se 4p": 5, "S 3p": 3, "Au 5d": 2, "the rest": 90}, "shares_of_the_highest_filled_state_percent": {"Se 4p": 69, "Au 5d": 20, "S 3p": 7, "the rest": 4}, "shares_of_the_lowest_empty_state_percent": {"Se 4p": 5, "S 3p": 2, "Au 5d": 1, "the rest": 91}}, "structure": {"cell": {"a": 10.059, "c": 5.088}, "sites": [["Rb", "1a", 0, 0, 0], ["Rb", "3c", 0.406, 0, 0.3261], ["Au", "6d", 0.1744, 0.7183, 0.8034], ["Se", "3c", 0.7539, 0, 0.5207], ["S", "2b", "1/3", "2/3", 0.0632]], "relaxed_in": "r²SCAN+rVV10", "starting_structure": "a calculated one, made by putting other elements into a structure from the Materials Project or the Crystallography Open Database and relaxing it with the learned potential PET-OMat"}, "ground_state": {"method": "r²SCAN+rVV10", "program": "our DFT code", "energy_above_hull_meV_per_atom": 7, "magnetic_order": "none"}, "notes_on_the_results": {"notes": ["The highest energy at which Rb 4p holds most of the states is −10.49 eV, and the next band begins 4.45 eV above that.", "The rest of the states lies in shells that aren't named, such as most elements' outer s, or in no orbital, as between the atoms. At the conduction-band bottom it is so large that the named shells are a poor description. Most metals' empty p shells aren't projected on, so their neighbours' counts and shares take in part of that weight."]}, "run_times": {"this_property": ["Our DFT code, r²SCAN+rVV10 single point with density of states (15 atoms, 45 k-points, 539-point k-mesh for the density of states): 73 s on 16 vCPUs (Intel Xeon)."]}}